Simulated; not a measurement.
{"formula": "Ti2Te", "space_group": "Cmcm", "property": "band gap", "method": {"name": "HSE06, without phonons or spin–orbit coupling", "program": "dft", "known_error": "In our tests HSE06 closed several narrow gaps, of up to 0.3 eV, and an optical one of 0.75 eV. A zero can also be false where the real crystal has a lower symmetry."}, "notes": ["The calculation keeps the crystal's symmetry, so it could miss a gap that needs orbitals or charges to order, or atoms to pair."], "caution": "The crystal's structure or ground state is in some doubt; see the notes after the results.", "structure": {"cell": {"a": 3.577, "b": 13.461, "c": 4.545}, "sites": [["Ti", "4c", 0, 0.0692, 0.25], ["Ti", "4c", 0, 0.7377, 0.25], ["Te", "4c", 0, 0.3987, 0.25]], "relaxed_in": "r²SCAN", "starting_structure": "a calculated one from the Open Quantum Materials Database"}, "values": {"band_gap_eV": 0.0, "band_gap_with_spin_orbit_eV": null}, "ground_state": {"method": "r²SCAN", "program": "dft", "energy_above_hull_meV_per_atom": 145, "band_gap_eV": 0.0, "band_gap_with_spin_orbit_eV": 0.0, "magnetic_order": "none"}, "notes_on_the_results": {"notes": ["HSE06 with spin–orbit coupling wasn't run, since so plain a metal would have no gap with it either.", "The remaining notes are on the crystal's structure and ground state.", "Another structure of this formula, one built by analogy with a form of Hf₂Te, in space group C2/m, lies 112 meV per atom below the crystal."]}, "run_times": {"this_property": ["HSE06 single point with band energies (6 atoms, 120 k-points, bands at 10 k-points): 15 s on 16 vCPUs (AMD EPYC).", "HSE06 single point (6 atoms, 120 k-points): 7 s on 16 vCPUs (AMD EPYC).", "Together these used 5.9 vCPU-minutes."]}}